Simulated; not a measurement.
{"formula": "Zr4AgIn3", "space_group": "I4/mmm", "property": "optical response and colour of a metal", "method": {"name": "r²SCAN", "program": "dft", "known_error": "In our tests on 21 metals, its reflectance near 633 nm missed the measured one by 4 percentage points in the median, but by 19 to 28 in copper, TiN and AuAl₂, and in an earlier test by 38 in VN."}, "notes": ["The spectrum is that of independent particles, without local fields or spin–orbit coupling. The free electrons' damping isn't calculated, but taken as 0.1 eV. The transitions between bands are smeared by 0.1 eV, and their lifetimes, which would smooth peaks and dips, are left out.", "A reflectance is a flat surface's at normal incidence, and the colour is that of its mirror reflection in daylight. They and ε are means over polarisations. The film is free-standing and has that mean ε, and the sunlight is AM1.5G. The sphere is far smaller than the wavelength, and a value for a range is a mean over photon energy.", "The lowest plasmon is taken as the first energy at which ε₁ rises through zero with an ε₂ under 2, or under 5 if that zero is sharp. The strongest peak of energy loss can lie far higher. Over 8 eV ε₁ often grazes zero, so the plasmon can be many eV wide, and another zero could have counted. Its energy hasn't been tested against measurement."], "values": {"unscreened_plasma_energy_of_free_electrons_eV": 3.96, "least_unscreened_plasma_energy_over_polarisations_eV": 2.81, "polarisation_of_plasmon_and_onset": "across c", "lowest_plasmon_eV": 13.91, "interband_onset_eV": null, "reflectance_percent": {"450 nm": 46, "550 nm": 45, "633 nm": 45, "650 nm": 46}, "permittivity_at_633_nm": {"ε1": 1.6, "ε2": 13}, "interband_ε2": {"0.5 eV": 50, "0.75 eV": 38, "1 eV": 31, "1.25 eV": 23, "1.5 eV": 18, "2 eV": 13, "3 eV": 14, "5 eV": 11}, "colour_CIELAB": {"L*": 73, "a*": 1, "b*": -1, "C*": 1}, "sunlight_absorbed_by_an_opaque_piece_percent": 45, "daylight_through_a_10_nm_film_percent": 31, "width_of_hyperbolic_range_eV": 0.0, "absorption_of_a_small_sphere_in_water_um2_per_um3": {"400 to 700 nm": 16, "700 to 1350 nm": 6.9}, "mean_interband_ε2_from_800_to_2500_nm": 31}, "structure": {"cell": {"a": 4.433, "c": 17.408}, "sites": [["Zr", "8g", 0, 0.5, 0.1232], ["Ag", "2a", 0, 0, 0], ["In", "2b", 0, 0, 0.5], ["In", "4e", 0, 0, 0.2497]], "relaxed_in": "r²SCAN", "starting_structure": "a calculated one from the Alexandria database"}, "ground_state": {"method": "r²SCAN", "program": "dft", "energy_above_hull_meV_per_atom": 25, "magnetic_order": "none"}, "notes_on_the_results": {"notes": ["The free electrons' plasma energy is 3.96 eV (4.4 across c and 2.8 along c). The plasmon is given for light polarised across c, where the crystal conducts best. That polarisation's ε₁ first rises through zero at 1.88 eV, but with an ε₂ of 13 that is too damped to count as a plasmon. The lowest zero that is sharp, or has little loss, is the plasmon at 13.91 eV.", "Up to 8 eV, the mean ε₂ of the transitions between bands has a local peak of 11 at 4.9 eV. For light polarised across c, the ε₂ of the transitions between bands is already over 1 at 0.3 eV, the lowest energy that is looked at, so no onset is given. A clear window, in which it stays under 1 just above the plasmon, is looked for only where the plasmon lies under 5 eV.", "The absorption of a small sphere of it in water has no strong, clear peak between 0.5 and 5 eV, but rises to 45 μm² per μm³ by 5 eV. The sphere's plasmon needs ε₁ near −3.5 and a small ε₂.", "From 4.89 eV to 6.23 eV, ε₁ is negative for one polarisation and positive for another, and that is the widest of several such stretches. But to count as hyperbolic it has to be larger in size than ε₂ in both, and no such range is 0.05 eV wide. Within that stretch it comes nearest at 5.38 eV, where ε is −2.9 + 11i across c and 2.1 + 8.5i along c."]}, "run_times": {"this_property": ["r²SCAN single point with independent-particle optics (8 atoms, 400 k-points, 200-point k-mesh for the optics, 125 bands, k·p interpolation between the k-points): 76 s on 4 vCPUs (AMD EPYC)."]}}